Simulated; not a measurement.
{"formula": "Rb2U3HfO12", "space_group": "R-3m", "property": "effective masses", "method": {"name": "r²SCAN without spin–orbit coupling or phonons, as the bare bands' conductivity masses, averaged over each edge's carriers at 300 K", "program": "The DFT code and BoltzTraP2 26.3.1"}, "notes": ["A carrier's mass is the harmonic mean over directions.", "The distance to the next band is the least at one k-point, among the states within 0.1 eV of the edge.", "A density-of-states mass gives the effective density of states at 300 K, and can lie under the conductivity mass where a band isn't parabolic.", "Values are capped at 50 mₑ. A heavier mass is only rough, and the interpolation's noise can make it far too light.", "In reality an actinide's 5f bands are much changed by spin–orbit coupling and by correlation, which are left out, so the figures for any edge that is made of them are only a rough guide.", "Coordinates of k are in the reciprocal axes of the conventional cell.", "The remaining notes are on the crystal's structure and ground state.", "Where empty 5f levels set the gap, that in r²SCAN can be far narrower than a hybrid functional's, and we haven't tested it against measurement.", "With spin–orbit coupling a gap in r²SCAN is usually too narrow, so it needn't be nearer the real one than the gap without."], "caution": "Some of these results are doubtful; see the notes after them.", "structure": {"cell": {"a": 7.905, "c": 18.475}, "sites": [["Rb", "6c", 0, 0, 0.3722], ["U", "9d", 0.5, 0, 0.5], ["Hf", "3a", 0, 0, 0], ["O", "18h", 0.1253, 0.8747, 0.9371], ["O", "18h", 0.1278, 0.8722, 0.191]], "relaxed_in": "r²SCAN", "starting_structure": "a calculated one from the Alexandria database"}, "values": {"electron_mass_mₑ": 17, "electron_masses_by_direction_mₑ": {"in the ab plane": 12, "along c": "over 50"}, "electron_density_of_states_mass_mₑ": 14, "effective_density_of_conduction_states_at_300_K_per_cm3": 1.3e+21, "conduction_bottom_at": "zone-boundary point k = (0, 0, 1.5)", "distance_to_the_next_conduction_band_eV": 0.01, "hole_mass_mₑ": 2.3, "hole_masses_by_direction_mₑ": {"in the ab plane": 8.1, "along c": 0.95}, "hole_density_of_states_mass_mₑ": 5.5, "effective_density_of_valence_states_at_300_K_per_cm3": 3.2e+20, "valence_top_at": "Γ", "distance_to_the_next_valence_band_eV": 0.1}, "ground_state": {"method": "r²SCAN", "program": "dft", "energy_above_hull_meV_per_atom": 40, "magnetic_order": "none"}, "notes_on_the_results": {"notes": ["The conduction band comes within 0.02 eV of its bottom at Γ too.", "Electrons, whose edge lies at the zone-boundary point k = (0, 0, 1.5): 11.5 mₑ in the ab plane and 1300 along c, with a harmonic mean of 17.2. Their band comes within 0.02 eV of that edge at Γ, where the gap counts as direct. Their density-of-states mass, with all bands and valleys, is 13.6 mₑ. At the edge's own wavevector, the next band lies 0.20 eV higher. Among the states within 0.1 eV of the edge, that vertical distance falls to about 0.01 eV."], "on_the_method": {"known_error": "We have no test on bands as narrow as its electrons', whose masses depend strongly on the functional, and whose real carriers often hop as small polarons."}}, "run_times": {"this_property": ["r²SCAN single point with band energies, 2 runs (18 atoms, 3×3×3 k-mesh): 6 s (bands at 12 k-points) and 10 s (bands at 28 k-points) on 4 vCPUs (AMD EPYC).", "r²SCAN single point with band energies, 4 runs (18 atoms, 3×3×3 k-mesh): from 8 s (bands at 166 k-points) to 28 s (bands at 320 k-points) on 16 vCPUs, summing to 73 s.", "BoltzTraP2, band interpolation and Boltzmann transport (18 atoms, 9 bands, 385 irreducible k-points): 15 s on 4 vCPUs (AMD EPYC).", "Together these used 22 vCPU-minutes."]}}